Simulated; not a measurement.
{"formula": "MnIn2O5", "space_group": "Pnma", "property": "Bader charges", "method": {"name": "r²SCAN+U (U = 1.7 eV on Mn), with Bader's analysis of the density", "program": "our DFT code", "known_error": "In our tests on over 100 crystals, our DFT code's and VASP's mean charges of an element differed by 0.01 e in the median, and by about 0.3 e at most, in perchlorates, where our DFT code's match a calculation with all the electrons."}, "notes": ["Sites are numbered by element in the order of the structure's list, and are given only where an element's atoms differ by 0.05 e or more.", "A Bader charge is not an oxidation state: in a salt it's usually smaller, and in an alloy it also counts how the atoms share the space.", "Our own script averages the atoms' charges, and gives any maximum of the density on a bond between two like atoms of a non-metal or metalloid to those atoms.", "The remaining notes are on the crystal's structure and ground state.", "In our tests on oxides, the gap in r²SCAN with a U missed measured ones by 0.5 eV on average, and was about as often too wide as too narrow.", "r²SCAN+U can choose the wrong magnetic order, or give one to a crystal that really has none."], "values": {"mean_charges_e": {"Mn": 2.04, "In": 1.98, "O": -1.2}, "charges_of_unlike_sites_e": {"O1": -1.18, "O2": -1.22, "O3": -1.21, "O4": -1.11, "O5": -1.27}, "mean_basin_volumes_Å3": {"Mn": 6.7, "In": 11.9, "O": 12.1}}, "structure": {"cell": {"a": 7.084, "b": 3.539, "c": 14.528}, "sites": [["Mn", "4c", 0.0968, 0.25, 0.0712], ["In", "4c", 0.0991, 0.25, 0.4165], ["In", "4c", 0.177, 0.25, 0.7562], ["O", "4c", 0.238, 0.25, 0.1757], ["O", "4c", 0.3379, 0.25, 0.0043], ["O", "4c", 0.3751, 0.25, 0.3509], ["O", "4c", 0.432, 0.25, 0.5452], ["O", "4c", 0.4383, 0.25, 0.8264]], "relaxed_in": "r²SCAN+U (U = 1.7 eV on Mn)", "starting_structure": "a calculated one from the Alexandria database"}, "ground_state": {"method": "r²SCAN+U", "program": "our DFT code", "energy_above_hull_meV_per_atom": 36, "magnetic_order": "antiferromagnetic"}, "run_times": {"this_property": ["Our DFT code, r²SCAN+U single point with Bader charges (32 atoms, 112 k-points, spin-polarised): 91 s on 16 vCPUs (AMD EPYC)."]}}